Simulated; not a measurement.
{"formula": "BaPu(AsO4)2", "space_group": "C2/m", "property": "relaxed structure and formation energy", "method": {"name": "r²SCAN", "program": "dft", "known_error": "On compounds of Pa to Cm in our tests, with or without rVV10, it missed over 50 measured formation enthalpies by 0.07 to 0.08 eV per atom and 147 volumes by 2.2% on average."}, "notes": ["DFT took every step of the relaxation. No distortion of lower symmetry was looked for, except any that an order of spins or orbitals brings, so the crystal may be unstable against one.", "The values with spin–orbit coupling rest on a further run, with no atom moved and the spins started along c. All the others leave it out. With Pa to Cm we haven't tested the coupling's effect on the formation energy against measurement, and it can differ much between functionals and between programs.", "The hull is built from a list of measured and predicted phases of these elements, in the same method. Most of those were relaxed by a learned potential and then loosely by DFT, which in a few left the potential's cell as it was.", "In our tests the cohesive energies of Th to Cm missed by up to 1 eV per atom.", "The density takes Pu's mass number as 244.", "A label such as O1 counts that element's sites, in the structure's order.", "Our list of phases has no other structure of this formula, so none was compared.", "A partly filled 5f shell has several states in r²SCAN, and a calculation can end in one that is up to 0.1 eV per atom above the lowest, with another gap and another ranking of the magnetic orders.", "The moments on plutonium are the spins alone, without the orbital moment, which opposes the spin and is usually as large or larger. The real moments on plutonium, and their order, may be quite different, or they may vanish.", "Plutonium has no stable isotope, so this crystal is radioactive.", "r²SCAN can choose the wrong magnetic order, or give one to a crystal that really has none."], "caution": "Some of these results are doubtful; see the notes after them.", "structure": {"cell": {"a": 8.402, "b": 5.641, "c": 8.375, "beta": 93.27}, "sites": [["Ba", "2a", 0, 0, 0], ["Pu", "2c", 0, 0, 0.5], ["As", "4i", 0.3821, 0, 0.7305], ["O", "4i", 0.2548, 0, 0.5656], ["O", "4i", 0.3086, 0, 0.9098], ["O", "8j", 0.0053, 0.2519, 0.2886]], "relaxed_in": "r²SCAN", "before_relaxation": {"source": "a calculated one from the Open Quantum Materials Database", "space_group": "C2/m", "cell": {"a": 8.449, "b": 5.693, "c": 8.135, "beta": 94.05}, "sites": [["Ba", "2a", 0, 0, 0], ["Pu", "2c", 0, 0, 0.5], ["As", "4i", 0.3829, 0, 0.7321], ["O", "4i", 0.2583, 0, 0.555], ["O", "4i", 0.31, 0, 0.9188], ["O", "8j", 0.0013, 0.2535, 0.2869]]}}, "values": {"formation_energy_eV_per_atom": -2.311, "energy_above_hull_meV_per_atom": 20, "cohesive_energy_eV_per_atom": 5.12, "band_gap_eV": 1.21, "gap_is_direct": false, "least_direct_gap_eV": 1.27, "density_g_per_cm3": 5.52, "volume_Å3_per_atom": 16.51, "magnetic_order": "ferromagnetic", "kind_of_order_is_decided_in_this_method": false, "net_moment_μB_per_formula_unit": 4.0, "formation_energy_with_spin_orbit_eV_per_atom": -2.324, "band_gap_with_spin_orbit_eV": 1.22, "dimensions_of_bonding": 3, "is_polar": false, "nearest_neighbours_Å": {"As–O": 1.66, "Pu–O": 2.18, "Ba–O": 2.74}, "neighbours": {"Ba": "10 O (2 at 2.74, 4 at 2.80 and 4 at 3.31 Å)", "Pu": "6 O (2 at 2.18 and 4 at 2.27 Å) [PuO₆ octahedron, angles 77 to 103°]", "As": "4 O (1 at 1.66 and 3 at 1.70 Å) [AsO₄ tetrahedron, angles 105 to 119°]", "O1": "1 As at 1.70 Å and 1 Pu at 2.18 Å", "O2": "1 As at 1.66 Å and 3 Ba (1 at 2.74 and 2 at 3.31 Å)", "O3": "1 As at 1.70 Å, 1 Pu at 2.27 Å and 1 Ba at 2.80 Å"}, "lowest_mixture_of_other_formulas": [{"formula": "BaAs2O6", "space_group": "P6_3/mcm", "share_of_atoms": 0.75, "formation_energy_eV_per_atom": -1.915, "structure_is_by_analogy": true}, {"formula": "PuO2", "space_group": "Fm-3m", "share_of_atoms": 0.25, "formation_energy_eV_per_atom": -3.581, "structure_is_from": "the Materials Project"}], "energy_above_that_mixture_meV_per_atom": 20}, "notes_on_the_results": {"notes": ["The lowest orders that were compared lie within 1 meV per magnetic atom of each other, so in this method the crystal would order only below about 10 K, if at all, unless other pairs of spins couple more strongly.", "Through its 10 O, Ba shares edges with 6 Ba, 2 Pu and 4 As, and corners with 2 As. Through its 6 O, Pu shares edges with 2 Ba, and corners with 6 As. Through its 4 O, As shares edges with 2 Ba, and corners with 1 Ba and 3 Pu.", "The formation energy is relative to bcc Ba, distorted δ-Pu (not its usual form, antiferromagnetic in r²SCAN, unlike the real metal), black As (not its usual form) and O₂ molecules.", "The magnetic order is undecided, since the lowest states are too close to rank with confidence.", "The gap depends on the order: in r²SCAN and on the same k-points, another state, with opposed spins and no net moment, has a gap that is 0.07 eV wider.", "The band gap is indirect, from Γ to the zone-boundary point k = (1, 0, 0). Both edges of the gap belong to the majority spin. The least direct gap within one spin lies at Γ. r²SCAN puts the filled 5f levels of plutonium too high and the empty ones too low, so the real gap may be much wider than r²SCAN's, as it was by 1.5 to 2 eV in our tests of three dioxides. Here k is in the reciprocal axes of the conventional cell."]}, "run_times": {"relaxation_and_ground_state": ["The learned potential PET-OMat, first guess at the structure, which DFT may not use (12 atoms): 11 s on 4 vCPUs (AMD EPYC).", "r²SCAN single point, 16 runs (spin-polarised): from 35 s (12 atoms, 48 k-points, light settings) to 72 s (24 atoms, 24 k-points, light settings) on 4 vCPUs (Intel Xeon), summing to 13 min.", "r²SCAN single point, 11 runs (spin-polarised): from 12 s (24 atoms, 32 k-points, light settings) to 58 s (12 atoms, 240 k-points) on 16 vCPUs, summing to 5.5 min.", "r²SCAN relaxation, 3 runs (12 atoms, spin-polarised): from 37 s (48 k-points, 6 steps) to 92 s (48 k-points, 8 steps) on 16 vCPUs (Intel Xeon), summing to 2.9 min.", "r²SCAN single point with band energies, 2 runs (12 atoms, 240 k-points, spin-polarised): 46 s (bands at 10 k-points) and 71 s (bands at 78 k-points) on 16 vCPUs (Intel Xeon).", "r²SCAN single point with band energies (12 atoms, 36 k-points, bands at 15 k-points, spin-polarised): 51 s on 4 vCPUs (Intel Xeon).", "r²SCAN+SOC single point with band energies (12 atoms, 36 k-points, bands at 15 k-points): 31 s on 16 vCPUs (AMD EPYC).", "Together these used 3.9 vCPU-hours."]}}